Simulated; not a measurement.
{"formula": "UCl3F", "space_group": "C2/m", "property": "lattice thermal conductivity", "of": {"temperature_K": 600}, "method": {"name": "the phonons' Boltzmann equation by relaxation times, with three-phonon and isotope scattering but none by spins, and wave-like tunnelling between branches, on forces from r²SCAN+rVV10", "program": "The DFT code and phono3py 4.13, with our own scripts for the force constants", "known_error": "In our tests near 300 K, some in PBEsol, crystals that were too anharmonic for this method or had imaginary modes came out at 0.3 to 4 times the measured value."}, "notes": ["The crystal is taken as perfectly ordered, and any mixing of its elements on one kind of site, as in a solid solution, would usually lower the conductivity, and greatly if their masses differ widely.", "The forces are those of the ferromagnetic state that was calculated, at 0 K. Heat that the spins carry is left out, and so is their scattering of phonons. That scattering would lower the lattice's part, above all where the spins are disordered. In our test at 300 K, MnF₂, MnO and MnTe, and NiO and Fe₂O₃ with a U, came out at 0.7 to 1.4 times their measured conductivities, but Cr₂O₃ at 3.4 times.", "An element's sites are numbered in the order in which the structure lists them.", "Wavevectors q are in the reciprocal axes of the conventional cell.", "The vibrations are calculated without spin–orbit coupling, which can shift them with such heavy atoms.", "The remaining notes are on the crystal's structure and ground state.", "A partly filled 5f shell has several states in r²SCAN, and a calculation can end in one that is up to 0.1 eV per atom above the lowest, with another gap and another ranking of the magnetic orders. In our tests against measurement, r²SCAN bound uranium's fluorides and chlorides too strongly, by 0.06 to 0.24 eV per atom, and most at its highest valences.", "The ground state's moments on uranium are the spins alone, without the orbital moments that spin–orbit coupling brings. The real moments on uranium, and their order, may be quite different, or they may vanish.", "r²SCAN puts the filled 5f levels of uranium too high and the empty ones too low, so the real gap may be much wider than r²SCAN's, as it was by 1.5 to 2 eV in our tests of three dioxides.", "With spin–orbit coupling a gap in r²SCAN+rVV10 is usually too narrow, so it needn't be nearer the real one than the gap without.", "r²SCAN+rVV10 can choose the wrong magnetic order, or give one to a crystal that really has none."], "caution": "Some of these results are doubtful; see the notes after them.", "values": {"conductivity_W_per_m_K": null}, "structure": {"cell": {"a": 10.646, "b": 8.345, "c": 7.591, "beta": 136.2}, "sites": [["U", "4i", 0.1282, 0, 0.3625], ["Cl", "4i", 0.2039, 0, 0.7777], ["Cl", "8j", 0.047, 0.3101, 0.3116], ["F", "4i", 0.1551, 0, 0.1063]], "relaxed_in": "r²SCAN+rVV10", "starting_structure": "a calculated one from the Alexandria database"}, "ground_state": {"method": "r²SCAN+rVV10", "program": "dft", "energy_above_hull_meV_per_atom": 23, "magnetic_order": "ferromagnetic", "kind_of_order_is_decided_in_this_method": false}, "notes_on_the_results": {"notes": ["The conductivity isn't settled, since the fitted force constants give imaginary phonons, among them one of 7i cm⁻¹ at q = (1, 0, 1/2) (in the Brillouin zone of C2/m), with 52% of its kinetic energy on U, 37% on Cl (34% on Cl2) and 11% on F, which may be the fit's error or a real instability.", "With the imaginary modes simply left out, phono3py gives 0.61 W/(m K) at 600 K, as a mean over directions, with principal values from 0.40 to 0.78. That is by relaxation times and tunnelling, and without four-phonon scattering. It may be far off, and counts as no value. In our test in DFT, five real crystals with modes of up to 110i cm⁻¹ came out at 0.3 to 1.9 times their measured conductivities.", "Its harmonic spectrum, by frozen waves, leaves it unsettled whether any mode is imaginary. The lowest came out at 9i cm⁻¹ at q = (1, 0, 1/2).", "The remaining notes are on the crystal's structure and ground state.", "The crystal's relaxation moved far from the starting structure.", "The crystal's strongest bonds, judged by their lengths, formed layers before its relaxation, and now form a three-dimensional network.", "The magnetic order is undecided, since the lowest states are too close to rank with confidence.", "The gap depends on the order: in r²SCAN+rVV10 and on the same k-points, another state, with opposed spins and no net moment, has a gap that is 0.09 eV wider."]}, "run_times": {"this_property": ["Drawing of randomly displaced supercells: 1 s on 4 vCPUs (Intel Xeon).", "r²SCAN+rVV10 single point, 146 runs (spin-polarised): from 13 s (30 atoms, 9 k-points) to 3.6 min (30 atoms, 32 k-points) on 16 vCPUs, summing to 1.9 h.", "PBEsol+U single point, 5 runs (10 atoms, spin-polarised): from 7 s (3×3×3 k-mesh, light settings) to 87 s (180 k-points) on 4 vCPUs, summing to 2.7 min.", "PBEsol+U search for the lowest filling of the orbitals, 2 runs (10 atoms, 16 k-points, spin-polarised, light settings): 8 to 52 s each on 4 vCPUs.", "PBEsol+U relaxation (10 atoms, 45 k-points, spin-polarised, 7 steps): 2.4 min on 4 vCPUs (Intel Xeon).", "PBEsol+U single point with band energies, 3 runs (10 atoms, 180 k-points, spin-polarised): from 23 s (bands at 46 k-points) to 55 s (bands at 69 k-points) on 16 vCPUs (Intel Xeon), summing to 2.2 min.", "PBEsol+U DFPT permittivity and Born charges with their ground state (10 atoms, 4×4×4 k-mesh, 4×4×4 k-mesh for the field's response in a reduced basis, 6×6×6 k-mesh for the sum of the electric susceptibility, spin-polarised): 1.9 min on 16 vCPUs (Intel Xeon).", "phono3py, harmonic phonons, after a fit of force constants to given forces (10 atoms, 882 q-points): 50 s on 16 vCPUs (Intel Xeon).", "phono3py, phonon Boltzmann transport by relaxation times with three-phonon scattering, after a fit of force constants to given forces (10 atoms, 882 q-points): 2.9 min on 16 vCPUs (Intel Xeon).", "Together these used 33 vCPU-hours."]}}